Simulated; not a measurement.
{"material": "amorphous Nb₄₀Ta₃₀Ti₃₀ oxide", "nominal_atomic_percent": {"Nb": 11.94, "O": 70.15, "Ta": 8.96, "Ti": 8.96}, "how_its_cells_were_made": "The learned potential PET-MAD-S 1.6 cooled 6 melts of about 100 atoms (starting temperature 4100 to 4400 K) at 90 to 97 K/ps, with its pressure corrected to DFT's, to 45% of their starting temperature, and then to 300 K in a few ps. VASP, in r²SCAN+rVV10 without spin, then relaxed each glass's atoms and volume at 0 K. Springs kept the hot anions from pairing. So fast a quench leaves more disorder than a real glass has, and the composition may really crystallise or unmix.", "cell": "Number 4 of 6. One cell's values scatter about the glass's.", "atoms_in_the_cell": {"Nb": 13, "O": 73, "Ta": 9, "Ti": 9}, "structure": {"method": "A learned potential's quench, last relaxed in r²SCAN+rVV10 by our DFT code.", "cubic_cell_side_angstrom": 11.09, "positions_angstrom": {"Nb": [[2.2, 6.45, 0.06], [6.83, 6.25, 1.63], [2.07, 1.01, 6.38], [1.94, 10.74, 3.17], [7.67, 8.02, 5.9], [2.99, 4.25, 8.45], [6.76, 4.55, 7.13], [10.23, 9.09, 4.37], [10.92, 8.99, 0.86], [3.84, 7.52, 3.24], [8.03, 3.55, 10.54], [3.3, 7.18, 6.36], [7.91, 11.09, 0.36]], "O": [[0.53, 10.48, 2.18], [6.59, 0.86, 5.01], [2.55, 4.45, 0.49], [10.23, 0.73, 9.07], [8.55, 4.82, 6.32], [2.07, 0.25, 8.1], [0.74, 3.83, 4.56], [7.67, 10.91, 2.52], [5.45, 6.19, 0.28], [8.11, 9.67, 9.93], [1.67, 8.0, 6.62], [4.31, 8.07, 5.13], [7.5, 7.95, 1.43], [9.71, 6.53, 8.56], [3.26, 6.21, 1.92], [5.57, 9.02, 9.55], [5.98, 4.17, 5.41], [10.75, 9.12, 8.26], [8.04, 8.54, 7.79], [3.64, 7.96, 10.59], [7.47, 2.66, 3.18], [2.7, 8.94, 3.22], [5.62, 5.4, 8.34], [1.39, 1.1, 4.49], [9.98, 3.42, 10.36], [10.32, 3.03, 7.62], [4.27, 7.53, 7.87], [6.8, 0.52, 9.74], [5.74, 7.22, 3.16], [3.51, 5.65, 9.61], [7.16, 6.97, 9.73], [0.84, 10.04, 10.59], [0.32, 3.47, 1.76], [5.54, 4.67, 2.42], [2.5, 2.83, 6.55], [4.71, 8.65, 1.69], [9.56, 10.43, 0.74], [7.65, 8.63, 4.11], [0.24, 5.65, 6.91], [2.03, 1.5, 2.27], [8.17, 0.18, 7.52], [8.23, 1.82, 0.41], [7.79, 5.54, 3.21], [10.23, 8.39, 2.64], [4.22, 2.58, 1.16], [0.11, 0.46, 6.59], [1.33, 4.08, 9.05], [3.15, 5.21, 6.76], [6.14, 2.76, 7.62], [1.4, 7.86, 1.0], [1.43, 7.11, 9.29], [5.31, 10.06, 3.85], [7.92, 4.97, 0.6], [3.18, 3.72, 3.56], [8.84, 2.0, 5.64], [9.89, 7.89, 10.91], [3.76, 2.68, 9.12], [4.2, 0.4, 10.33], [6.26, 2.98, 10.21], [3.52, 0.14, 5.59], [8.11, 4.22, 8.71], [6.35, 9.44, 6.42], [6.73, 6.54, 6.23], [6.14, 10.27, 0.82], [9.66, 7.88, 5.76], [0.48, 5.64, 11.08], [0.84, 9.69, 4.64], [5.38, 0.22, 7.68], [1.53, 1.99, 10.74], [10.04, 1.69, 3.23], [9.24, 10.61, 4.71], [3.17, 10.63, 1.33], [2.77, 6.18, 4.53]], "Ta": [[3.03, 1.31, 0.53], [6.45, 9.26, 2.61], [6.92, 10.12, 8.34], [0.59, 3.72, 11.03], [5.42, 1.7, 9.01], [8.34, 1.16, 4.0], [9.71, 1.31, 7.22], [0.32, 7.36, 7.89], [5.19, 7.01, 9.58]], "Ti": [[0.56, 2.46, 3.27], [6.75, 4.19, 3.75], [3.79, 4.24, 1.92], [5.39, 10.83, 5.57], [2.36, 4.38, 5.04], [0.48, 10.65, 8.95], [8.66, 7.86, 9.5], [9.82, 4.79, 7.56], [4.44, 9.62, 0.11]]}}, "density": {"method": "The volume that VASP's r²SCAN+rVV10 gave after the learned potential's quench.", "known_error": "It was 4% from the measured density (root mean square) in 45 oxide glasses and dense films.", "g_per_cm3": 5.4}, "thermal_conductivity": {"method": "Calculated by the harmonic theory of Allen and Feldman, in r²SCAN+rVV10 without spin, by our plane-wave PAW DFT code. That relaxed the cell's atoms again at its volume, to 0.003 eV/Å, and found its force constants by perturbation theory, at 500 eV and Γ. They were interpolated to 4×4×4 wavevectors, with the long-ranged forces of the Born charges. A mode's diffusivity sums its couplings to the others by the heat flux, and we gave that sum's delta function a Gaussian's standard deviation of 1.1 meV, which is four spacings of the lower half of the modes. The modes have Bose–Einstein statistics, and the structure is frozen at every temperature. Anharmonicity, the long free paths of sound waves, any electrons' heat and a film's interfaces are left out.", "known_error": "It usually reads low, and it failed its check on films. For about 55 bulk oxide glasses at room temperature, it gave a median 0.8 of the measured value, and 0.65 to 1.1 for eight in ten. About a quarter of those were measured as diffusivities, which we multiplied by our own heat capacities. For 19 oxide and nitride films the median was 0.8 too, but that range was 0.5 to 1.6, and it predicted the changes between one laboratory's films no better than assuming none. In–Zn and In–Ga–Zn oxides read 0.45 to 0.75, and no oxide of Hf or Zr could be checked. Other temperatures are nearly unchecked, and the cold values can be much lower still, as Si₃N₄'s was at 100 K.", "at_300_k_w_per_m_k": 0.786, "along_x_y_and_z_at_300_k_w_per_m_k": [0.724, 0.808, 0.825], "by_temperature_w_per_m_k": {"100 K": 0.394, "150 K": 0.543, "200 K": 0.65, "250 K": 0.728, "300 K": 0.786, "400 K": 0.861, "500 K": 0.905, "600 K": 0.932}}, "dielectric_response": {"method": "Perturbation theory in r²SCAN+rVV10 by our DFT code, on a shifted 2×2×2 mesh, with the ions' part from the harmonic modes at Γ. One soft mode can dominate that part in a cell.", "known_error": "These weren't themselves checked against measurements. In 356 oxide cells both constants were a median 2% above those of a method in VASP, whose static constant erred by about 25% against measured oxides. That one was 1.6 to 1.8 times too high for five of nine films with much La or Zr, and only 0.4 to 0.6 of the four highest measured constants, those of Nb₂O₅, SrTa₂O₆, LaLuO₃ and a bismuth borate.", "electronic_dielectric_constant": 4.85, "static_dielectric_constant": 23.0, "mean_born_charges_e": {"Nb": 6.31, "O": -2.56, "Ta": 6.57, "Ti": 5.1}}, "run_times": ["r²SCAN+rVV10 relaxation, perturbation theory with a field and Allen–Feldman sums in our DFT code (104 atoms): 635 s on 16 vCPUs (AMD EPYC)."]}